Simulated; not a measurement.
{"formula": "K5NaBr6", "space_group": "C2/m", "property": "spin–orbit splittings at the band edges", "method": {"name": "r²SCAN with spin–orbit coupling", "program": "dft", "known_error": "In our tests on 11 semiconductors with no atom heavier than tellurium, r²SCAN's split-off energies were typically 5% under the measured ones (in Carrier and Wei, arXiv:cond-mat/0403409), while its gaps are usually too narrow, and its spin splittings have had only one test against measurement (Sakano et al., arXiv:1205.3005)."}, "notes": ["The bands, and so the gap, were made self-consistent with spin–orbit coupling, with no atom moved.", "The crystal has an inversion, which with time reversal keeps every level twofold, so no band's spins are split.", "The remaining notes are on the crystal's structure and ground state.", "The gap of a halide in r²SCAN+rVV10 is typically 25 to 35% too narrow, by our tests."], "structure": {"cell": {"a": 7.892, "b": 13.662, "c": 7.883, "beta": 109.54}, "sites": [["K", "2a", 0, 0, 0], ["K", "4g", 0, 0.3297, 0], ["K", "4h", 0, 0.1659, 0.5], ["Na", "2d", 0, 0.5, 0.5], ["Br", "4i", 0.2637, 0, 0.7411], ["Br", "8j", 0.2388, 0.341, 0.7402]], "relaxed_in": "r²SCAN+rVV10", "starting_structure": "a calculated one from the Alexandria database"}, "values": {"r²SCAN_gap_without_the_coupling_eV": 5.07, "r²SCAN_gap_with_the_coupling_eV": 4.92, "valence_top_at": "Γ", "conduction_bottom_at": "Γ", "valence_spin_splitting_meV": 0, "valence_spin_splitting_coefficient_α_eV_Å": 0, "conduction_spin_splitting_meV": 0, "conduction_spin_splitting_coefficient_α_eV_Å": 0}, "ground_state": {"method": "r²SCAN+rVV10", "program": "dft", "energy_above_hull_meV_per_atom": 11, "magnetic_order": "none"}, "notes_on_the_results": {"notes": ["Without the coupling, the valence edge at Γ has three levels within 12 meV. With it, the second pair of levels there lies 6.4 meV lower than the first, and the third 349 meV lower. The closest fit to one threefold level has a split-off energy of 345 meV. That doesn't count as a value, since without the coupling another level lies 306 meV lower, and the coupling here may be strong enough to mingle the two.", "Without the coupling, the conduction edge isn't a threefold level that lies clear of the other bands, so it gets no split-off energy."]}, "run_times": {"this_property": ["r²SCAN single point, 2 runs (12 atoms): 5 s (3×3×3 k-mesh) and 10 s (96 k-points) on 4 vCPUs (AMD EPYC).", "r²SCAN single point with band energies (12 atoms, 3×3×3 k-mesh, bands at 80 k-points): 8 s on 16 vCPUs (Intel Xeon).", "r²SCAN single point with band energies (12 atoms, 3×3×3 k-mesh, bands at 5 k-points): 5 s on 4 vCPUs (AMD EPYC).", "r²SCAN+SOC single point with band energies (12 atoms, 3×3×3 k-mesh, with a search for the band edges over many further k-points): 12 s on 16 vCPUs (Intel Xeon).", "Together these used 6.7 vCPU-minutes."]}}